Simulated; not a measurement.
{"formula": "C4H3N3O", "space_group": "Pna2_1", "property": "spin–orbit splittings at the band edges", "method": {"name": "r²SCAN with spin–orbit coupling", "program": "dft", "known_error": "In our tests on 11 semiconductors with no atom heavier than tellurium, r²SCAN's split-off energies were typically 5% under the measured ones (in Carrier and Wei, arXiv:cond-mat/0403409), while its gaps are usually too narrow, and its spin splittings have had only one test against measurement (Sakano et al., arXiv:1205.3005)."}, "notes": ["The bands, and so the gap, were made self-consistent with spin–orbit coupling, with no atom moved.", "Coordinates of k are in the reciprocal axes of the conventional cell.", "The remaining notes are on the crystal's structure and ground state.", "In a crystal of molecules, the gap in r²SCAN+rVV10 was typically 35 to 45% narrower than by G₀W₀ in our tests."], "values": {"r²SCAN_gap_without_the_coupling_eV": 3.56, "r²SCAN_gap_with_the_coupling_eV": 3.56, "valence_top_at": "near k = (0.14, 0.47, 0.33)", "conduction_bottom_at": "zone-boundary point k = (0, 0.5, 0.5)", "valence_spin_splitting_meV": 0, "conduction_spin_splitting_meV": 0}, "structure": {"cell": {"a": 12.636, "b": 9.628, "c": 3.55}, "sites": [["C", "4a", 0.1026, 0.2241, 0], ["C", "4a", 0.1451, 0.4295, 0.2608], ["C", "4a", 0.1645, 0.8676, 0.8865], ["C", "4a", 0.2343, 0.3422, 0.2516], ["H", "4a", 0.0107, 0.6157, 0.5383], ["H", "4a", 0.0564, 0.1436, 0.8659], ["H", "4a", 0.2427, 0.6386, 0.5209], ["O", "4a", 0.1328, 0.5513, 0.3853], ["N", "4a", 0.0651, 0.3494, 0.0982], ["N", "4a", 0.0805, 0.8911, 0.0033], ["N", "4a", 0.2034, 0.2165, 0.0918]], "relaxed_in": "r²SCAN+rVV10", "starting_structure": "a measured one from the Crystallography Open Database"}, "ground_state": {"method": "r²SCAN+rVV10", "program": "dft", "energy_above_hull_meV_per_atom": 226, "magnetic_order": "none"}, "notes_on_the_results": {"notes": ["Without the coupling, neither edge is a threefold level that lies clear of the other bands, so no split-off energy is given.", "Spins at the valence edge: the band's two branches lie within 1 meV of each other. The edge is a valley away from the k-points at which time reversal makes them meet, so it has no linear coefficient.", "Spins at the conduction edge: the band's two branches lie within 1 meV of each other. At the zone-boundary point k = (0, 0.5, 0.5) the level is fourfold, or nearly, so no one linear coefficient describes it."]}, "run_times": {"this_property": ["r²SCAN single point (44 atoms, 24 k-points): 13 s on 4 vCPUs (AMD EPYC).", "r²SCAN single point (44 atoms, 96 k-points): 13 s on 16 vCPUs (AMD EPYC).", "r²SCAN single point with band energies, 2 runs (44 atoms, 24 k-points): 17 s (bands at 31 k-points) and 22 s (bands at 68 k-points) on 16 vCPUs (AMD EPYC).", "r²SCAN+SOC single point with band energies (44 atoms, 24 k-points, with a search for the band edges over many further k-points): 1.8 min on 16 vCPUs (AMD EPYC).", "Together these used 44 vCPU-minutes."]}}